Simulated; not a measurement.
{"formula": "Na2Li3TlBr6", "space_group": "C2/m", "property": "effective masses", "method": {"name": "r²SCAN+rVV10 without spin–orbit coupling or phonons, as the bare bands' conductivity masses, averaged over each edge's carriers at 300 K", "program": "The DFT code and BoltzTraP2 26.3.1", "known_error": "Without spin–orbit coupling, masses in compounds of Tl, Pb, Bi, Po or At can be far off, and in our tests on two lead chalcogenides were about four times the measured ones or more."}, "notes": ["A carrier's mass is the harmonic mean over directions.", "The distance to the next band is the least at one k-point, among the states within 0.1 eV of the edge.", "Spin–orbit coupling on its heavy atoms can change the masses markedly.", "Coordinates of k are in the reciprocal axes of the conventional cell.", "The remaining notes are on the crystal's structure and ground state.", "Without spin–orbit coupling, the gap in r²SCAN+rVV10 of a halide of Tl or Pb is typically about 10% too narrow.", "With spin–orbit coupling a gap in r²SCAN+rVV10 is usually too narrow, so it needn't be nearer the real one than the gap without."], "structure": {"cell": {"a": 18.086, "b": 4.047, "c": 8.422, "beta": 105.13}, "sites": [["Na", "4i", 0.333, 0, 0.1667], ["Li", "2a", 0, 0, 0], ["Li", "4i", 0.3318, 0, 0.6805], ["Tl", "2c", 0, 0, 0.5], ["Br", "4i", 0.1639, 0, 0.0886], ["Br", "4i", 0.18, 0, 0.5806], ["Br", "4i", 0.4927, 0, 0.7856]], "relaxed_in": "r²SCAN+rVV10", "starting_structure": "a calculated one from the Alexandria database"}, "values": {"electron_mass_mₑ": 0.58, "electron_masses_by_direction_mₑ": {"along c": 0.31, "along b": 0.52, "normal to the bc plane": 22}, "electron_density_of_states_mass_mₑ": 1.4, "effective_density_of_conduction_states_at_300_K_per_cm3": 3.9e+19, "conduction_bottom_at": "zone-boundary point k = (0.5, 0.5, 0)", "distance_to_the_next_conduction_band_eV": 1.25, "hole_mass_mₑ": 0.94, "hole_masses_by_direction_mₑ": {"at 2° from c": 0.43, "along b": 2.0, "at 2° from the normal to the bc plane": 2.8}, "hole_density_of_states_mass_mₑ": 1.8, "effective_density_of_valence_states_at_300_K_per_cm3": 6.3e+19, "valence_top_at": "near k = (0.92, 0.13, −0.5)", "distance_to_the_next_valence_band_eV": 1.08}, "ground_state": {"method": "r²SCAN+rVV10", "program": "dft", "energy_above_hull_meV_per_atom": 45, "magnetic_order": "none"}, "run_times": {"this_property": ["r²SCAN+rVV10 single point with band energies, 5 runs (12 atoms, 36 k-points): from 10 s (bands at 58 k-points) to 17 s (bands at 262 k-points) on 16 vCPUs (Intel Xeon), summing to 65 s.", "r²SCAN+rVV10 single point with band energies (12 atoms, 36 k-points, bands at 1 k-point): 12 s on 4 vCPUs (Intel Xeon).", "BoltzTraP2, band interpolation and Boltzmann transport (12 atoms, 2 bands, 563 irreducible k-points): 7 s on 4 vCPUs (AMD EPYC).", "Together these used 19 vCPU-minutes."]}}